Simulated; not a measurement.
{"formula": "SrIrZnGa2", "space_group": "P4/mmm", "property": "electric field gradients and quadrupole couplings", "method": {"name": "r²SCAN", "program": "dft", "known_error": "These runs use the DFT code's usual PAW data, as the ground state did."}, "notes": ["The gradients are for atoms at rest. Vzz is the tensor's principal value of largest size. A coupling is the size of eQVzz/h, for the isotope's tabulated quadrupole moment Q (Stone, IAEA, INDC(NDS)-0833, 2021).", "Spin–orbit coupling is left out, which can move the gradients at and beside Ir. In our tests it moved some heavy elements' by next to nothing, and Bi's in Bi₂Se₃ by over half.", "The gradients are those of the magnetic state, whose order, uneven filling of the orbitals or slight distortion can give a site a gradient or an asymmetry that the structure's symmetry forbids. Where it makes a site's atoms differ, the largest is given. An NQR line leaves out the hyperfine field of that order, which would split it."], "caution": "Some of these results are doubtful; see the notes after them.", "structure": {"cell": {"a": 4.771, "c": 4.865}, "sites": [["Sr", "1a", 0, 0, 0], ["Ir", "1d", 0.5, 0.5, 0.5], ["Zn", "1c", 0.5, 0.5, 0], ["Ga", "2e", 0, 0.5, 0.5]], "relaxed_in": "r²SCAN", "starting_structure": "a calculated one from the Alexandria database"}, "values": {"sites": {"Sr": {"Vzz_1e21_V_per_m2": 0.22, "asymmetry": 0.0, "isotope": "87Sr", "quadrupole_coupling_size_MHz": 1.61, "highest_NQR_line_MHz": 0.268}, "Ir": {"Vzz_1e21_V_per_m2": 0.83, "asymmetry": 0.0, "Vzz_axis": "along c (towards a neighbouring Zn)", "isotope": "191Ir", "quadrupole_coupling_size_MHz": 16.3, "highest_NQR_line_MHz": 8.17}, "Zn": {"Vzz_1e21_V_per_m2": -16.2, "asymmetry": 0.0, "isotope": "67Zn", "quadrupole_coupling_size_MHz": 47.8, "highest_NQR_line_MHz": 14.3}, "Ga": {"Vzz_1e21_V_per_m2": -22.4, "asymmetry": 0.13, "isotope": "69Ga", "quadrupole_coupling_size_MHz": 92.5, "highest_NQR_line_MHz": 46.4}}}, "ground_state": {"method": "r²SCAN", "program": "dft", "energy_above_hull_meV_per_atom": 87, "magnetic_order": "ferromagnetic", "kind_of_order_is_decided_in_this_method": false}, "notes_on_the_results": {"notes": ["At Ir, a coarser mesh of k-points changes the gradient by 14%.", "By Löwdin's projections in the DFT code, Ir's d orbitals hold 8.20 electrons, and dxy + dx²−y² − (dxz + dyz)/2 − dz² is −0.18, with z along the axis of Vzz. These counts move charge from anions to cations, so they compare only between sites with like neighbours, and to about 0.03 electron. A positive imbalance makes Vzz more positive, but uneven p orbitals, which aren't counted, often outweigh it.", "The gradient at Ir is less sure than the known error says.", "At Sr, Zn and Ga, a coarser mesh of k-points may change the gradient by up to a quarter, or by 0.04 × 10²¹ V/m² where it is small.", "The remaining notes are on the crystal's structure and ground state.", "DFT often gives a metal weak moments that the real one lacks, so this one's may not be real."]}, "run_times": {"this_property": ["r²SCAN single point with electric field gradients (5 atoms, 3,456 k-points, spin-polarised): 1.9 min on 4 vCPUs (Intel Xeon).", "r²SCAN single point with electric field gradients on a coarser k-mesh as a check (5 atoms, 1,694 k-points, spin-polarised): 90 s on 4 vCPUs (Intel Xeon).", "r²SCAN single point (5 atoms, 768 k-points, spin-polarised): 32 s on 4 vCPUs (AMD EPYC).", "Together these used 16 vCPU-minutes."]}}